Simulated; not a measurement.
{"formula": "Rb2KZnBr5", "space_group": "I4/mcm", "property": "refractive index and optical absorption", "method": {"name": "r²SCAN+rVV10 by independent particles, moved to HSE06's gap, without excitons, local fields, phonons or spin–orbit coupling", "program": "dft", "known_error": "In our tests on 54 crystals with direct gaps over 1.2 eV, it missed the refractive index measured below the gap by 3% on average, while Abbe numbers were about a quarter too high, and absorption near the edge was often only half the measured."}, "notes": ["The onsets rest on HSE06's gap, which is too narrow in such halides, and leave out excitons, which lower a real edge and so take back part of that error. In our tests on five, that gap lay from 1.5 eV under the measured edge of absorption to 0.3 above it.", "The remaining notes are on the crystal's structure and ground state.", "The gap of a halide in r²SCAN+rVV10 is typically 25 to 35% too narrow, by our tests."], "caution": "Some of these results are doubtful; see the notes after them.", "values": {"refractive_index_at_long_wavelengths": 1.72, "electronic_permittivity": 2.95, "refractive_index_at_589_nm": 1.75, "birefringence_at_long_wavelengths": 0.005, "birefringence_at_589_nm": 0.006, "abbe_number": 35, "onset_of_direct_absorption_at_1_per_μm_eV": 4.97, "onset_above_band_gap_eV": 0.17, "onset_of_direct_absorption_at_10_per_μm_eV": 5.79, "direct_absorption_at_589_nm_per_μm": 0, "efficiency_of_an_ideal_solar_cell_0.5_μm_thick_by_direct_absorption_percent": 0.0}, "structure": {"cell": {"a": 8.993, "c": 14.765}, "sites": [["Rb", "8h", 0.1548, 0.6548, 0], ["K", "4a", 0, 0, 0.25], ["Zn", "4b", 0, 0.5, 0.25], ["Br", "4c", 0, 0, 0], ["Br", "16l", 0.1508, 0.6508, 0.3471]], "relaxed_in": "r²SCAN+rVV10", "starting_structure": "a calculated one from the Alexandria database"}, "ground_state": {"method": "r²SCAN+rVV10", "program": "dft", "energy_above_hull_meV_per_atom": 18, "magnetic_order": "none"}, "notes_on_the_results": {"notes": ["Every transition is moved up by 0.66 eV, which makes the least direct gap 4.92 eV, as in HSE06. The band gap in HSE06 is 4.80 eV, and without phonons nothing is absorbed between the two.", "The transition across r²SCAN+rVV10's least direct gap, at Γ, is allowed: its Kane energy 2|p|²/m is 2.46 eV, as a mean over polarisations (3.7 across c and 0.00 along c). That is summed over the 2 transitions within about 0.03 eV of the lowest. Another strong transition lies only 0.12 eV higher, and isn't counted.", "Some polarisation reaches 1 per μm at 4.95 eV, and at 5.06 eV all of them do, a spread of 0.11 eV. By axis, it is first reached at 4.95 eV across c and 5.06 eV along c.", "Up to 12 eV, the mean ε₂, smoothed by 0.1 eV, has 5 peaks, of which the lowest in energy and the most prominent are 1.1 at 6.0 eV, 2.3 at 7.1 eV, 5.5 at 8.2 eV and 5.0 at 9.2 eV.", "Spin–orbit coupling, which is left out, narrows the band gap by 0.06 eV, and may move the onsets by as much."]}, "run_times": {"this_property": ["HSE06 single point with band energies (18 atoms, 16 k-points, bands at 2 k-points): 19 s on 16 vCPUs (Intel Xeon).", "r²SCAN+rVV10 single point with independent-particle optics (18 atoms, 32 k-points, 177 bands, k·p interpolation between the k-points): 88 s on 4 vCPUs (Intel Xeon).", "r²SCAN+rVV10 single point with independent-particle optics (18 atoms, 32 k-points, 1 k-point for the optics, 49 empty bands): 62 s on 4 vCPUs (Intel Xeon).", "Together these used 15 vCPU-minutes."]}}